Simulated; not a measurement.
{"title": "The residual resistivity of W (bcc) with Ge on sites of W, 12.0 for each 100 of all its sites", "composition, at.%": {"W": 88.0, "Ge": 12.0}, "the perfect crystal": "W (bcc), Im-3m (229)", "series": ["The residual resistivity of W (bcc) with Ge on sites of W", "The residual resistivity of W (bcc) with defects, about 12 for each 100 of all the crystal's sites", "The residual resistivity of metals with Ge on sites of the host, about 12 for each 100 of all the crystal's sites"], "method": "The Kubo–Greenwood formula, summed by our own script on the levels and velocities of plane-wave PAW DFT in VASP 6.6.1, in r²SCAN, PBEsol and LDA, all on structures that PBEsol relaxed at 400 eV on 2×2×2 k-points. Each method has one self-consistent run on each cell, on 8 other inequivalent k-points, at 400 eV, with a Gaussian smearing of 0.1 eV and the PBE PAW datasets Ge and W. The runs have no spin, and no moments were tried. A periodic cell conducts perfectly by itself, so each one's conductivity, as a mean over directions, was summed with an added scattering rate η of 0.1 to 0.5 eV (a Lorentzian's half width), and fitted to 1/(ρ + aη) + cη. The result is the cells' mean ρ, and the extrapolation is our own. The atoms are at rest, so it leaves out phonons, as well as grain boundaries, surfaces, spin–orbit coupling and localisation beyond the cell.", "structures found by": "Three supercells of different shapes each had 200 W sites. In each, 24 random W atoms were replaced by Ge. Each cell was shaken and relaxed on the learned potential PET-MAD, and PBEsol then relaxed its atoms and its cell. The disorder is frozen in, and wasn't annealed. We didn't calculate whether the crystal would hold so much, or would hold it in this form, so a real film may instead have other defects, clusters or a second phase.", "our tests": "We compared about 680 of our results with about 3 defects for each 100 sites, in PBEsol, with the dilute limit by another method and program, which they needn't match exactly. In hosts with ample carriers, about 530 defects with no spin gave a median of 0.99 times that limit, with four fifths between 0.78 and 1.22 times, and all between 0.3 and 2.5. Another 70 weak scatterers, whose limit is under 5 µΩ·cm, gave 0.8 to 2.3 times, and 34 that were run with spin 0.2 to 1.9. In semimetals and other hosts with few carriers, 46 gave 0.1 to 3.3 times. That leaves out the cases that we call unresolved and ten whose guests lay in another place, and no larger amount was compared. The functionals share these errors, so their spread is no bound on them.", "lab check": "This method narrowly passed its lab check on crystals. r²SCAN (or PBEsol, for three with moments) was off by a factor of 1.32 on average, where our limit for passing is 1.35, against the measured residual resistivities of 21 crystals with 2 to 26% of vacancies or solutes. It gave 0.6 to 1.3 times the measured value, but 3.5 times for one nitride whose perfect crystal is unstable. It put in the right order all ten pairs that differ only in amount, and whose measured values differ by over 20%. None had interstitials or exchanged atoms, and none was of NiAl, TiN, Ru, Mo, Rh or Ir.", "doubts": ["Spin–orbit coupling, which these values lack, raised the resistivity of a lone defect of their sort by 50% in our other runs."], "results": {"r²SCAN": {"the residual resistivity, in µΩ·cm": 123, "the same from each cell alone, µΩ·cm": [126, 134, 111], "the same from η of 0.2 to 0.6 eV, µΩ·cm": 124, "the same for the perfect crystal, which should give zero, µΩ·cm": 0.1, "states at the Fermi level, per eV and atom": 0.42, "the perfect crystal's states there": 0.4}, "PBEsol": {"the residual resistivity, in µΩ·cm": 120, "the same from each cell alone, µΩ·cm": [123, 131, 106], "the same from η of 0.2 to 0.6 eV, µΩ·cm": 120, "the same for the perfect crystal, which should give zero, µΩ·cm": 0.1, "states at the Fermi level, per eV and atom": 0.46, "the perfect crystal's states there": 0.44}, "LDA": {"the residual resistivity, in µΩ·cm": 117, "the same from each cell alone, µΩ·cm": [121, 127, 104], "the same from η of 0.2 to 0.6 eV, µΩ·cm": 117, "the same for the perfect crystal, which should give zero, µΩ·cm": 0.1, "states at the Fermi level, per eV and atom": 0.47, "the perfect crystal's states there": 0.45}}, "the methods' range, as % of their mean": 5, "the resistivity over the number of defects for each 100 of all the sites, µΩ·cm": {"r²SCAN": 10, "PBEsol": 10, "LDA": 9.8}, "each element's rough share of the states at the Fermi level within the atoms' spheres, in r²SCAN, %": {"W": 96, "Ge": 4}, "the relaxed cells, in PBEsol": {"density, g/cm³": 18.4, "the perfect crystal's density, g/cm³": 19.7, "swelling over the perfect crystal with as many sites, % by volume (unsure by 0.5 points or more)": -0.7, "the largest principal strain of any cell against the perfect crystal, at equal volumes, % (unsure by up to 2 points)": 0.2, "rms move of the atoms from their sites, Å": 0.04, "shortest and typical distance from an atom of the first element to the nearest of the second, Å": {"Ge–Ge": [2.72, 3.05], "Ge–W": [2.62, 2.68], "W–W": [2.63, 2.69]}}, "the first cell": {"vectors, Å": [[-3.13, -6.267, -12.564], [3.139, -12.531, 6.278], [-14.09, -1.557, 4.708]], "atoms, Å": [["Ge", -1.57, -14.18, -7.89], ["Ge", -12.55, -12.54, -6.22], ["Ge", -12.53, -18.78, 0.03], ["Ge", -9.39, -15.67, -3.1], ["Ge", -14.02, -14.03, -1.6], ["Ge", -9.41, -9.4, -6.31], ["Ge", -1.62, -7.88, -7.9], ["Ge", 0.02, -12.52, -3.15], ["Ge", -6.26, -15.67, 3.13], ["Ge", 0.01, -12.52, 0.05], ["Ge", -14.07, -7.74, -1.6], ["Ge", -12.48, -9.47, -0.02], ["Ge", -3.11, -6.27, -3.21], ["Ge", -3.12, -12.52, 3.13], ["Ge", -12.57, -9.35, 3.17], ["Ge", -10.88, -11.01, 4.75], ["Ge", -3.12, -6.26, 0.05], ["Ge", -6.24, -12.58, 6.28], ["Ge", -9.47, -6.28, 3.06], ["Ge", -6.22, -6.26, 3.13], ["Ge", -1.57, -1.58, -1.56], ["Ge", -9.36, -12.51, 9.36], ["Ge", -6.26, -9.33, 6.22], ["Ge", -1.62, -7.84, 4.71], ["W", -9.41, -18.78, -3.16], ["W", -7.81, -17.23, -4.71], ["W", -6.3, -15.69, -6.27], ["W", -6.28, -18.81, -3.16], ["W", -4.66, -17.22, -4.72], ["W", -3.14, -15.68, -6.27], ["W", -1.53, -17.22, -4.71], ["W", -14.09, -14.12, -4.69], ["W", -14.07, -17.23, -1.57], ["W", -12.49, -15.69, -3.15], ["W", -10.95, -14.1, -4.68], ["W", -9.43, -12.54, -6.3], ["W", -7.8, -10.97, -7.84], ["W", -6.27, -9.4, -9.41], ["W", -4.7, -7.82, -11.02], ["W", -10.96, -17.24, -1.54], ["W", -7.8, -14.09, -4.71], ["W", -6.29, -12.52, -6.28], ["W", -4.69, -10.98, -7.84], ["W", -3.15, -9.42, -9.44], ["W", -7.81, -17.24, -1.56], ["W", -6.28, -15.66, -3.13], ["W", -4.69, -14.09, -4.74], ["W", -3.14, -12.52, -6.27], ["W", -1.57, -10.98, -7.87], ["W", -4.69, -17.22, -1.58], ["W", -3.13, -15.65, -3.14], ["W", -1.56, -14.1, -4.76], ["W", -0.02, -15.59, -3.13], ["W", -15.65, -9.38, -6.29], ["W", -14.09, -7.83, -7.85], ["W", -14.11, -10.95, -4.7], ["W", -12.51, -9.41, -6.28], ["W", -10.98, -7.82, -7.86], ["W", -12.49, -12.52, -3.18], ["W", -10.95, -10.95, -4.68], ["W", -7.81, -7.81, -7.87], ["W", -6.28, -6.26, -9.43], ["W", -12.51, -15.65, -0.02], ["W", -10.99, -14.08, -1.56], ["W", -9.37, -12.54, -3.14], ["W", -7.81, -10.97, -4.7], ["W", -6.28, -9.39, -6.28], ["W", -4.68, -7.85, -7.87], ["W", -3.17, -6.26, -9.41], ["W", -10.96, -17.2, 1.58], ["W", -9.38, -15.66, -0.02], ["W", -7.81, -14.07, -1.56], ["W", -6.24, -12.53, -3.15], ["W", -4.68, -10.97, -4.72], ["W", -3.15, -9.4, -6.28], ["W", -7.84, -17.24, 1.56], ["W", -6.24, -15.67, 0.01], ["W", -4.69, -14.09, -1.59], ["W", -3.1, -12.51, -3.13], ["W", -1.55, -10.96, -4.73], ["W", -3.12, -15.66, 0.0], ["W", -1.58, -14.11, -1.58], ["W", 0.0, -15.63, -0.01], ["W", -14.08, -7.83, -4.71], ["W", -12.55, -6.28, -6.3], ["W", -14.09, -10.98, -1.59], ["W", -12.52, -9.39, -3.14], ["W", -10.97, -7.82, -4.7], ["W", -9.41, -6.28, -6.28], ["W", -12.49, -12.47, 0.0], ["W", -10.93, -10.98, -1.58], ["W", -9.39, -9.39, -3.16], ["W", -7.82, -7.83, -4.7], ["W", -6.27, -6.26, -6.29], ["W", -4.7, -4.7, -7.87], ["W", -12.49, -15.67, 3.15], ["W", -10.99, -14.1, 1.57], ["W", -9.38, -12.53, 0.01], ["W", -7.81, -10.96, -1.57], ["W", -6.25, -9.39, -3.13], ["W", -4.69, -7.84, -4.74], ["W", -3.14, -6.23, -6.27], ["W", -9.36, -15.65, 3.12], ["W", -7.85, -14.07, 1.56], ["W", -6.25, -12.52, 0.0], ["W", -4.68, -10.97, -1.58], ["W", -3.11, -9.38, -3.15], ["W", -1.5, -7.85, -4.73], ["W", -4.7, -14.09, 1.53], ["W", -3.11, -12.52, 0.02], ["W", -1.55, -10.95, -1.59], ["W", 0.0, -9.41, -3.12], ["W", -1.54, -14.11, 1.58], ["W", 1.59, -14.1, 1.6], ["W", -15.67, -6.25, -3.19], ["W", -12.51, -6.24, -3.15], ["W", -10.94, -7.82, -1.58], ["W", -9.37, -6.26, -3.13], ["W", -7.82, -4.71, -4.73], ["W", -12.51, -12.51, 3.14], ["W", -10.92, -10.98, 1.59], ["W", -9.38, -9.4, -0.02], ["W", -7.82, -7.83, -1.57], ["W", -6.23, -6.25, -3.14], ["W", -4.71, -4.68, -4.74], ["W", -10.96, -14.1, 4.7], ["W", -9.36, -12.53, 3.15], ["W", -7.81, -10.96, 1.57], ["W", -6.25, -9.39, 0.01], ["W", -4.68, -7.84, -1.58], ["W", -1.54, -4.67, -4.75], ["W", -9.38, -15.65, 6.27], ["W", -7.86, -14.1, 4.7], ["W", -6.23, -12.53, 3.15], ["W", -4.7, -10.95, 1.54], ["W", -3.12, -9.38, -0.02], ["W", -1.52, -7.82, -1.57], ["W", -4.66, -14.12, 4.72], ["W", -1.56, -10.93, 1.57], ["W", -0.02, -9.43, 0.0], ["W", -1.52, -14.09, 4.73], ["W", -0.01, -12.54, 3.12], ["W", -12.48, -12.51, 6.3], ["W", -14.09, -4.68, -1.58], ["W", -14.13, -7.81, 1.57], ["W", -12.51, -6.23, 0.02], ["W", -10.97, -4.71, -1.56], ["W", -11.03, -7.87, 1.53], ["W", -9.37, -6.26, 0.05], ["W", -7.82, -4.72, -1.56], ["W", -6.28, -3.12, -3.14], ["W", -9.39, -9.37, 3.13], ["W", -7.81, -7.86, 1.55], ["W", -6.23, -6.26, 0.01], ["W", -4.7, -4.68, -1.58], ["W", -3.15, -3.17, -3.15], ["W", -10.97, -14.09, 7.82], ["W", -9.33, -12.53, 6.32], ["W", -7.84, -10.96, 4.69], ["W", -6.27, -9.38, 3.17], ["W", -4.68, -7.85, 1.58], ["W", -1.53, -4.67, -1.56], ["W", -7.81, -14.13, 7.86], ["W", -4.7, -10.95, 4.7], ["W", -3.15, -9.42, 3.12], ["W", -1.53, -7.84, 1.59], ["W", -0.04, -6.26, -0.01], ["W", -3.15, -12.53, 6.27], ["W", -1.53, -10.93, 4.71], ["W", -0.01, -9.42, 3.12], ["W", -0.03, -12.53, 6.28], ["W", 1.59, -10.96, 4.72], ["W", -14.09, -4.7, 1.56], ["W", -12.5, -6.25, 3.16], ["W", -10.99, -4.67, 1.55], ["W", -9.38, -3.11, -0.02], ["W", -12.5, -9.39, 6.29], ["W", -10.98, -7.84, 4.74], ["W", -7.83, -4.68, 1.55], ["W", -6.27, -3.13, 0.0], ["W", -10.96, -10.95, 7.82], ["W", -9.34, -9.39, 6.28], ["W", -7.88, -7.77, 4.66], ["W", -4.7, -4.65, 1.57], ["W", -3.15, -3.16, 0.02], ["W", -7.78, -10.91, 7.8], ["W", -4.65, -7.82, 4.71], ["W", -3.16, -6.26, 3.11], ["W", -1.53, -4.69, 1.6], ["W", 0.0, -3.16, 0.02], ["W", -0.01, -6.28, 3.12], ["W", -12.55, -3.12, 3.15], ["W", -12.5, -6.25, 6.29], ["W", -10.97, -4.69, 4.72], ["W", -9.41, -3.14, 3.14], ["W", -7.82, -1.58, 1.6], ["W", -7.88, -4.74, 4.67], ["W", -6.27, -3.16, 3.16], ["W", -4.7, -1.56, 1.57], ["W", -14.08, -20.35, -1.57]]}, "run_times": ["relaxations with the learned potential PET-MAD, and not DFT, 4 runs (200 atoms): 24 to 28 s each on 4 vCPUs (AMD EPYC, Intel Xeon).", "PBEsol relaxation, in VASP, 4 runs (200 atoms): 775 to 3,085 s each on 32 vCPUs (AMD EPYC, Intel Xeon).", "r²SCAN single point with optical matrix elements, in VASP, 6 runs (200 atoms): 1,851 to 2,624 s each on 32 vCPUs (AMD EPYC, Intel Xeon).", "PBEsol single point with optical matrix elements, in VASP, 6 runs (200 atoms): 1,462 to 2,716 s each on 32 vCPUs (AMD EPYC, Intel Xeon).", "LDA single point with optical matrix elements, in VASP, 6 runs (200 atoms): 1,051 to 2,755 s each on 32 vCPUs (AMD EPYC, Intel Xeon)."]}